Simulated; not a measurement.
{"formula": "Hf2SnB", "space_group": "P6_3/mmc", "property": "optical response and colour of a metal", "method": {"name": "r²SCAN", "program": "dft", "known_error": "In our tests on 21 metals, its reflectance near 633 nm missed the measured one by 4 percentage points in the median, but by 19 to 28 in copper, TiN and AuAl₂, and in an earlier test by 38 in VN."}, "notes": ["The spectrum is that of independent particles, without local fields or spin–orbit coupling. The free electrons' damping isn't calculated, but taken as 0.1 eV. The transitions between bands are smeared by 0.1 eV, and their lifetimes, which would smooth peaks and dips, are left out.", "A reflectance is a flat surface's at normal incidence, and the colour is that of its mirror reflection in daylight. They and ε are means over polarisations. The film is free-standing and has that mean ε, and the sunlight is AM1.5G. The sphere is far smaller than the wavelength, and a value for a range is a mean over photon energy.", "The lowest plasmon is taken as the first energy at which ε₁ rises through zero with an ε₂ under 2, or under 5 if that zero is sharp. The strongest peak of energy loss can lie far higher. Over 8 eV ε₁ often grazes zero, so the plasmon can be many eV wide, and another zero could have counted. Its energy hasn't been tested against measurement."], "structure": {"cell": {"a": 3.437, "c": 14.573}, "sites": [["Hf", "4f", "1/3", "2/3", 0.586], ["Sn", "2c", "1/3", "2/3", 0.25], ["B", "2a", 0, 0, 0]], "relaxed_in": "r²SCAN", "starting_structure": "a calculated one from the Open Quantum Materials Database"}, "values": {"unscreened_plasma_energy_of_free_electrons_eV": 4.29, "least_unscreened_plasma_energy_over_polarisations_eV": 2.3, "polarisation_of_plasmon_and_onset": "across c", "lowest_plasmon_eV": 17.19, "interband_onset_eV": null, "reflectance_percent": {"450 nm": 49, "550 nm": 48, "633 nm": 50, "650 nm": 50}, "permittivity_at_633_nm": {"ε1": 3.5, "ε2": 18}, "interband_ε2": {"0.5 eV": 27, "0.75 eV": 30, "1 eV": 31, "1.25 eV": 20, "1.5 eV": 18, "2 eV": 18, "3 eV": 15, "5 eV": 11}, "colour_CIELAB": {"L*": 75, "a*": 1, "b*": -1, "C*": 1}, "sunlight_absorbed_by_an_opaque_piece_percent": 47, "daylight_through_a_10_nm_film_percent": 26, "width_of_hyperbolic_range_eV": 0.0, "absorption_of_a_small_sphere_in_water_um2_per_um3": {"400 to 700 nm": 13, "700 to 1350 nm": 6.0}, "mean_interband_ε2_from_800_to_2500_nm": 25}, "ground_state": {"method": "r²SCAN", "program": "dft", "energy_above_hull_meV_per_atom": 72, "magnetic_order": "none"}, "notes_on_the_results": {"notes": ["The free electrons' plasma energy is 4.29 eV (5.0 across c and 2.3 along c). The plasmon is given for light polarised across c, where the crystal conducts best. That polarisation's ε₁ first rises through zero at 1.46 eV, but with an ε₂ of 21 that is too damped to count as a plasmon. The lowest zero that is sharp, or has little loss, is the plasmon at 17.19 eV.", "Up to 8 eV, the mean ε₂ of the transitions between bands has a local peak of 33 at 0.9 eV. For light polarised across c, the ε₂ of the transitions between bands is already over 1 at 0.3 eV, the lowest energy that is looked at, so no onset is given. A clear window, in which it stays under 1 just above the plasmon, is looked for only where the plasmon lies under 5 eV.", "At 633 nm, by axis, ε is 1.0 + 21i across c and 8.4 + 14i along c. Depending on the polarisation, it reflects 53% across c and 43% along c, a contrast of 11 points by the unrounded values.", "The absorption of a small sphere of it in water has no strong, clear peak between 0.5 and 5 eV, but rises to 53 μm² per μm³ by 5 eV. The sphere's plasmon needs ε₁ near −3.5 and a small ε₂.", "From 2.46 eV to 3.80 eV, ε₁ is negative for one polarisation and positive for another, and that is the widest of several such stretches. But to count as hyperbolic it has to be larger in size than ε₂ in both, and no such range is 0.05 eV wide. Within that stretch it comes nearest at 3.28 eV, where ε is −2.5 + 12i across c and 4.3 + 14i along c."]}, "run_times": {"this_property": ["r²SCAN single point with independent-particle optics (8 atoms, 507 k-points, 135 bands, k·p interpolation between the k-points): 85 s on 4 vCPUs (AMD EPYC)."]}}